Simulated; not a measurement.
{"formula": "Cu3NbTe2S2", "space_group": "Cmm2", "property": "spontaneous polarisation and its reversal", "method": {"name": "r²SCAN, with a search for a non-polar structure from which the Berry phase could be followed, at 0 K", "program": "The DFT code, with our own scripts for that search", "known_error": "The error of these figures isn't known, since our tests against measurement counted no such run."}, "notes": ["References were sought only in the crystal's primitive cell. An antipolar order that needs a larger cell wasn't tried, and could lie far lower, even below the crystal.", "The search can miss a real ferroelectric, as in our tests it did NaNO₂, which reverses by turning its groups.", "The values leave out spin–orbit coupling.", "The remaining notes are on the crystal's structure and ground state.", "r²SCAN puts Cu's and Ag's filled d levels too high, so such a compound's gap is typically 0.6 to 1.1 eV too narrow, and can close."], "caution": "Some of these results are doubtful; see the notes after them.", "values": {"spontaneous_polarisation_μC_per_cm2": null, "switching_barrier_upper_bound_meV_per_atom": null, "polar_well_depth_upper_bound_meV_per_atom": null, "ideal_switching_field_upper_bound_MV_per_cm": null}, "structure": {"cell": {"a": 7.96, "b": 8.292, "c": 5.693}, "sites": [["Cu", "2a", 0, 0, 0], ["Cu", "4c", 0.25, 0.25, 0.467], ["Nb", "2a", 0, 0, 0.4872], ["Te", "4d", 0.2726, 0, 0.7507], ["S", "4e", 0, 0.2266, 0.2506]], "relaxed_in": "r²SCAN", "starting_structure": "a calculated one, made by putting other elements into a structure from the Materials Project or the Crystallography Open Database and relaxing it with the learned potential PET-OMat"}, "ground_state": {"method": "r²SCAN", "program": "dft", "energy_above_hull_meV_per_atom": 15, "magnetic_order": "none"}, "notes_on_the_results": {"notes": ["This run failed a check, so its figures are only in these notes, as calculated, and aren't given as values. The non-polar structure that was found is so distant that, without a firm path to it, it says little of the polar well.", "No polarisation or barrier is given. The reference is a non-polar structure halfway to the reversed crystal, but it has no gap, or one under 0.15 eV, in r²SCAN (whose gaps are usually too narrow). Each atom is taken straight to a nearby place of its kind in the reversed copy, so routes on which a group turns far, and most on which layers slide, aren't tried.", "Relaxed with its symmetry held, the reference has space group Cmmm, and came out 569 meV per atom above the crystal.", "With its own axes and origin, it has a = 7.925 Å, b = 9.021 Å and c = 4.874 Å, with Cu at 2a (0, 0, 0), Cu at 4f (0.25, 0.25, 0.5), Nb at 2d (0, 0, 0.5), Te at 4i (0, 0.2634, 0) and S at 4h (0.2938, 0, 0.5).", "The reference lies so high that it says little of how firmly the crystal is polar, and no depth is given for the polar well.", "The search found only far references, which take a large shear, or a shift of over 1.2 Å for some atom or 0.56 Å as a root mean square. A real crystal may well not switch by so long a route."]}, "run_times": {"this_property": ["r²SCAN relaxation (8 atoms, 48 k-points, 9 steps): 13 s on 4 vCPUs (AMD EPYC).", "r²SCAN relaxation (8 atoms, 216 k-points, 5 steps): 14 s on 16 vCPUs (Intel Xeon).", "r²SCAN single point (8 atoms, 490 k-points): 14 s on 4 vCPUs (AMD EPYC).", "Together these used 5.5 vCPU-minutes."]}}